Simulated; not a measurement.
{"material": "Tl(0001) on TiSi₂(010) (C54 structure)", "family": "metal films on silicides and a germanide", "design": {"metal": "Tl(0001)", "substrate": "TiSi2(010)"}, "interface": "Tl(0001) on TiSi₂(010) (C54 structure)", "metal_structure": "hcp", "model": "A clean film on a clean face, at 0 K. It is strained to a common cell with at least six of its atoms to a layer, and never to a smaller one or a multiple of that, even where the two lattices match, so it usually meets the face at many different sites. The work of adhesion is the work to part them, or twice the metal's surface energy if that is less. The contact angle follows from it by the Young–Dupré equation.", "method": "r²SCAN+rVV10 with PAW at 450 eV, in the DFT code. The learned potential PET-MAD searched for the face's reconstruction and the film's placing, and DFT relaxed the lowest that it found, with the ceramic's lower half held and the film's outer layers rigid. There is no dipole correction. Each material's crystal and surface energy, and an insulator's band edges, were calculated once beforehand, and aren't among this design's timed runs.", "check_against_measurements": {"summary": "No measurement of wetting was found for these crystals, so the values are unchecked. On insulating oxides and halides, the same method's changes were 0.73 J/m² off, against 0.84 for predicting none.", "properties": {}}, "caution": "Some of these results are doubtful; see the notes after them.", "work_of_adhesion_J_per_m2": 0.94, "work_to_part_J_per_m2": 1.15, "work_to_part_before_sides_relax_J_per_m2": 1.32, "work_to_part_by_PET_MAD_J_per_m2": 0.96, "given_back_as_sides_relax_J_per_m2": {"film": 0.14, "ceramic": 0.03}, "contact_angle_degrees": 0, "metal_surface_energy_J_per_m2": 0.47, "ceramic_surface_energy_mean_of_both_faces_J_per_m2": 2.17, "first_layer_above_highest_ceramic_atom_angstrom": 2.02, "first_layer_to_nearest_ceramic_atom": {"Tl–Si": {"least_angstrom": 2.81, "mean_angstrom": 3.01, "film_atoms": 13, "film_atoms_near_the_least": 10, "near_means_within_angstrom": 0.35}, "Tl–Ti": {"least_angstrom": 2.93, "mean_angstrom": 3.21, "film_atoms": 13, "film_atoms_near_the_least": 8, "near_means_within_angstrom": 0.35}}, "in_the_top_angstrom_of_a_cell_of_the_bare_face": "1 Si and 1 Ti", "area_angstrom2": 142.2, "film_principal_strains": [0.0338, 0.0034], "angle_as_laid_between_film_shortest_in_plane_bond_and_face_shortest_repeat_degrees": 5.4, "k_mesh": [3, 2, 1], "crystals": ["TiSi₂ is indexed in Fddd, with a = 4.771 Å, b = 8.210 Å, c = 8.514 Å, as DFT relaxed it. It started from the Crystallography Open Database's entry 1532210, which PET-MAD relaxed first."], "structure_relaxed_by_PET_MAD": {"cell_angstrom": [[-11.927, 4.257, 0.0], [-9.541, -8.514, 0.0], [0.0, 0.0, 28.747]], "elements": ["Si", "Si", "Si", "Si", "Si", "Si", "Si", "Ti", "Ti", "Ti", "Ti", "Ti", "Ti", "Ti", "Si", "Si", "Si", "Si", "Si", "Si", "Si", "Si", "Si", "Si", "Si", "Si", "Si", "Si", "Ti", "Ti", "Ti", "Ti", "Ti", "Ti", "Ti", "Si", "Si", "Si", "Si", "Si", "Si", "Si", "Si", "Si", "Si", "Si", "Si", "Si", "Si", "Ti", "Ti", "Ti", "Ti", "Ti", "Ti", "Ti", "Si", "Si", "Si", "Si", "Si", "Si", "Si", "Si", "Si", "Si", "Si", "Si", "Si", "Si", "Ti", "Ti", "Ti", "Ti", "Ti", "Ti", "Ti", "Si", "Si", "Si", "Si", "Si", "Si", "Si", "Tl", "Tl", "Tl", "Tl", "Tl", "Tl", "Tl", "Tl", "Tl", "Tl", "Tl", "Tl", "Tl", "Tl", "Tl", "Tl", "Tl", "Tl", "Tl", "Tl", "Tl", "Tl", "Tl", "Tl", "Tl", "Tl", "Tl", "Tl", "Tl", "Tl", "Tl", "Tl", "Tl", "Tl", "Tl", "Tl", "Tl", "Tl", "Tl", "Tl", "Tl", "Tl", "Tl", "Tl", "Tl", "Tl", "Tl", "Tl", "Tl", "Tl", "Tl", "Tl"], "positions_angstrom": [[-14.11, -4.478, 5.5], [-9.339, -4.478, 5.5], [-11.724, -0.221, 5.5], [-16.495, -0.221, 5.5], [-6.954, -0.221, 5.5], [-2.183, -0.221, 5.5], [-18.88, -4.478, 5.5], [-17.927, -2.182, 6.058], [-13.157, -2.182, 6.058], [-3.615, -2.182, 6.058], [-8.386, -2.182, 6.058], [-10.771, 2.076, 6.058], [-6.001, 2.076, 6.058], [-10.771, -6.438, 6.058], [-16.638, -4.253, 6.697], [-11.867, -4.253, 6.697], [-14.252, 0.004, 6.697], [-7.096, -4.253, 6.697], [-9.482, 0.004, 6.697], [-4.711, 0.004, 6.697], [-21.408, -4.253, 6.697], [-15.545, -2.089, 7.199], [-10.774, -2.089, 7.199], [-13.16, 2.168, 7.199], [-6.004, -2.089, 7.199], [-8.389, 2.168, 7.199], [-13.16, -6.346, 7.199], [-8.389, -6.346, 7.199], [-14.34, -4.235, 8.166], [-9.569, -4.235, 8.166], [-11.954, 0.022, 8.166], [-4.798, -4.235, 8.166], [-7.184, 0.022, 8.166], [-2.413, 0.022, 8.166], [-19.11, -4.235, 8.166], [-17.89, -2.128, 8.786], [-13.119, -2.128, 8.786], [-3.578, -2.128, 8.786], [-8.349, -2.128, 8.786], [-10.734, 2.128, 8.786], [-5.963, 2.128, 8.786], [-10.734, -6.385, 8.786], [-16.718, -4.252, 9.369], [-11.936, -4.256, 9.376], [-14.326, -0.005, 9.362], [-7.168, -4.258, 9.361], [-9.563, -0.0, 9.367], [-4.791, 0.005, 9.371], [-0.014, 0.017, 9.384], [-15.522, -2.131, 10.055], [-10.756, -2.111, 10.12], [-13.129, 2.142, 10.029], [-5.968, -2.118, 10.12], [-8.361, 2.134, 10.039], [-13.13, -6.388, 10.061], [-8.363, -6.378, 10.07], [-14.327, -4.263, 10.975], [-9.563, -4.286, 10.95], [-11.971, 0.031, 11.015], [-4.795, -4.31, 10.876], [-7.177, 0.031, 11.031], [-2.368, 0.047, 11.042], [-19.092, -4.254, 11.024], [-17.877, -2.133, 11.404], [-13.117, -2.097, 11.329], [-3.475, -2.051, 11.225], [-8.289, -2.093, 11.27], [-10.751, 2.14, 11.343], [-15.524, -6.389, 11.351], [-10.74, -6.361, 11.461], [-16.699, -4.288, 12.166], [-11.97, -4.24, 12.16], [-14.398, 0.016, 12.199], [-7.164, -4.246, 12.153], [-9.587, -0.037, 12.161], [-4.788, -0.028, 12.164], [-11.922, 4.263, 12.204], [-15.224, -2.321, 12.669], [-10.091, -2.593, 12.751], [-13.051, 2.08, 12.658], [-5.131, -2.724, 12.715], [-8.444, 2.119, 12.646], [-13.278, -6.311, 12.688], [-8.197, -6.447, 12.702], [-14.366, 1.214, 15.152], [-17.602, 2.674, 15.181], [-19.934, -0.062, 14.985], [-21.234, -3.513, 15.17], [-20.896, 3.252, 15.002], [-23.105, -0.707, 14.908], [-14.643, 4.36, 14.469], [-24.384, 2.767, 14.389], [-26.378, 0.034, 14.727], [-18.32, 5.741, 14.55], [-16.807, -0.971, 14.614], [-30.048, 0.147, 14.774], [-22.748, 6.041, 14.638], [-12.277, 2.813, 17.694], [-15.645, 3.255, 17.734], [-17.751, 0.315, 17.714], [-19.668, -2.537, 17.72], [-19.317, 3.575, 17.856], [-21.382, 0.704, 17.719], [-23.273, -2.38, 17.717], [-22.898, 3.881, 17.63], [-24.764, 0.907, 17.61], [-26.708, -2.078, 17.623], [-26.312, 3.961, 17.878], [-28.234, 1.148, 17.635], [-20.713, 6.76, 17.585], [-14.265, 1.853, 20.489], [-17.751, 2.18, 20.489], [-19.77, -0.767, 20.489], [-21.788, -3.714, 20.489], [-21.238, 2.508, 20.489], [-23.256, -0.439, 20.489], [-15.733, 5.127, 20.489], [-24.724, 2.835, 20.489], [-26.742, -0.112, 20.489], [-19.219, 5.455, 20.489], [-16.283, -1.094, 20.489], [-30.228, 0.216, 20.489], [-22.706, 5.782, 20.489], [-12.43, 2.726, 23.247], [-15.916, 3.053, 23.247], [-17.935, 0.106, 23.247], [-19.953, -2.841, 23.247], [-19.403, 3.381, 23.247], [-21.421, 0.434, 23.247], [-23.439, -2.513, 23.247], [-22.889, 3.708, 23.247], [-24.907, 0.761, 23.247], [-26.926, -2.186, 23.247], [-26.375, 4.036, 23.247], [-28.394, 1.089, 23.247], [-20.871, 6.656, 23.247]]}, "structure_relaxed_by_DFT": {"cell_angstrom": [[-11.927, 4.257, 0.0], [-9.541, -8.514, 0.0], [0.0, 0.0, 28.747]], "elements": ["Si", "Si", "Si", "Si", "Si", "Si", "Si", "Ti", "Ti", "Ti", "Ti", "Ti", "Ti", "Ti", "Si", "Si", "Si", "Si", "Si", "Si", "Si", "Si", "Si", "Si", "Si", "Si", "Si", "Si", "Ti", "Ti", "Ti", "Ti", "Ti", "Ti", "Ti", "Si", "Si", "Si", "Si", "Si", "Si", "Si", "Si", "Si", "Si", "Si", "Si", "Si", "Si", "Ti", "Ti", "Ti", "Ti", "Ti", "Ti", "Ti", "Si", "Si", "Si", "Si", "Si", "Si", "Si", "Si", "Si", "Si", "Si", "Si", "Si", "Si", "Ti", "Ti", "Ti", "Ti", "Ti", "Ti", "Ti", "Si", "Si", "Si", "Si", "Si", "Si", "Si", "Tl", "Tl", "Tl", "Tl", "Tl", "Tl", "Tl", "Tl", "Tl", "Tl", "Tl", "Tl", "Tl", "Tl", "Tl", "Tl", "Tl", "Tl", "Tl", "Tl", "Tl", "Tl", "Tl", "Tl", "Tl", "Tl", "Tl", "Tl", "Tl", "Tl", "Tl", "Tl", "Tl", "Tl", "Tl", "Tl", "Tl", "Tl", "Tl", "Tl", "Tl", "Tl", "Tl", "Tl", "Tl", "Tl", "Tl", "Tl", "Tl", "Tl", "Tl", "Tl"], "positions_angstrom": [[-14.11, -4.478, 5.5], [-9.339, -4.478, 5.5], [-11.724, -0.221, 5.5], [-16.495, -0.221, 5.5], [-6.954, -0.221, 5.5], [-2.183, -0.221, 5.5], [-18.88, -4.478, 5.5], [-17.927, -2.182, 6.058], [-13.157, -2.182, 6.058], [-3.615, -2.182, 6.058], [-8.386, -2.182, 6.058], [-10.771, 2.076, 6.058], [-6.001, 2.076, 6.058], [-10.771, -6.438, 6.058], [-16.638, -4.253, 6.697], [-11.867, -4.253, 6.697], [-14.252, 0.004, 6.697], [-7.096, -4.253, 6.697], [-9.482, 0.004, 6.697], [-4.711, 0.004, 6.697], [-21.408, -4.253, 6.697], [-15.545, -2.089, 7.199], [-10.774, -2.089, 7.199], [-13.16, 2.168, 7.199], [-6.004, -2.089, 7.199], [-8.389, 2.168, 7.199], [-13.16, -6.346, 7.199], [-8.389, -6.346, 7.199], [-14.34, -4.235, 8.166], [-9.569, -4.235, 8.166], [-11.954, 0.022, 8.166], [-4.798, -4.235, 8.166], [-7.184, 0.022, 8.166], [-2.413, 0.022, 8.166], [-19.11, -4.235, 8.166], [-17.89, -2.128, 8.786], [-13.119, -2.128, 8.786], [-3.578, -2.128, 8.786], [-8.349, -2.128, 8.786], [-10.734, 2.128, 8.786], [-5.963, 2.128, 8.786], [-10.734, -6.385, 8.786], [-16.711, -4.254, 9.398], [-11.927, -4.248, 9.398], [-14.319, -0.003, 9.382], [-7.153, -4.259, 9.368], [-9.555, -0.003, 9.373], [-4.781, 0.006, 9.385], [-0.01, 0.018, 9.404], [-15.515, -2.124, 10.045], [-10.755, -2.102, 10.161], [-13.136, 2.145, 10.03], [-5.969, -2.114, 10.124], [-8.368, 2.134, 10.048], [-13.128, -6.379, 10.064], [-8.361, -6.369, 10.052], [-14.338, -4.249, 11.005], [-9.6, -4.312, 10.88], [-11.989, 0.035, 10.981], [-4.82, -4.316, 10.849], [-7.167, 0.048, 10.954], [-2.355, 0.06, 10.934], [-19.102, -4.239, 10.99], [-17.866, -2.14, 11.527], [-13.144, -2.105, 11.451], [-3.456, -2.044, 11.309], [-8.258, -2.072, 11.272], [-10.732, 2.131, 11.424], [-15.516, -6.392, 11.437], [-10.742, -6.376, 11.582], [-16.729, -4.303, 12.171], [-11.93, -4.237, 12.179], [-14.414, 0.016, 12.193], [-7.198, -4.248, 12.138], [-9.587, -0.059, 12.123], [-4.782, -0.03, 12.151], [-11.932, 4.248, 12.178], [-15.393, -2.258, 12.683], [-9.876, -2.744, 12.803], [-12.964, 2.006, 12.692], [-5.19, -2.724, 12.705], [-8.389, 2.042, 12.708], [-13.263, -6.295, 12.704], [-8.217, -6.47, 12.696], [-14.286, 1.199, 15.181], [-17.517, 2.791, 15.182], [-20.031, 0.011, 14.927], [-21.186, -3.498, 15.17], [-20.812, 3.421, 14.984], [-23.218, -0.786, 14.966], [-14.498, 4.237, 14.278], [-24.311, 2.752, 14.48], [-26.437, 0.129, 14.725], [-18.155, 5.794, 14.542], [-16.821, -0.828, 14.701], [-29.99, 0.187, 14.826], [-22.71, 6.06, 14.701], [-12.36, 2.724, 17.616], [-15.702, 3.203, 17.705], [-17.835, 0.272, 17.64], [-19.736, -2.625, 17.745], [-19.375, 3.536, 17.779], [-21.449, 0.624, 17.666], [-23.389, -2.52, 17.642], [-22.962, 3.778, 17.537], [-24.834, 0.801, 17.587], [-26.845, -2.114, 17.614], [-26.364, 3.887, 17.805], [-28.292, 1.136, 17.599], [-20.76, 6.692, 17.522], [-14.231, 1.887, 20.311], [-17.717, 2.214, 20.311], [-19.736, -0.733, 20.311], [-21.754, -3.68, 20.311], [-21.203, 2.542, 20.311], [-23.222, -0.406, 20.311], [-15.699, 5.161, 20.311], [-24.69, 2.869, 20.311], [-26.708, -0.078, 20.311], [-19.185, 5.489, 20.311], [-16.249, -1.06, 20.311], [-30.194, 0.249, 20.311], [-22.671, 5.816, 20.311], [-12.396, 2.76, 23.07], [-15.882, 3.087, 23.07], [-17.901, 0.14, 23.07], [-19.919, -2.807, 23.07], [-19.368, 3.415, 23.07], [-21.387, 0.468, 23.07], [-23.405, -2.48, 23.07], [-22.855, 3.742, 23.07], [-24.873, 0.795, 23.07], [-26.892, -2.152, 23.07], [-26.341, 4.07, 23.07], [-28.359, 1.123, 23.07], [-20.836, 6.689, 23.07]]}, "work_of_adhesion_is_capped": "The calculated work to part is larger than the metal's own work of cohesion, so the work of adhesion is the latter. The work to part is the interface's, and a margin of under about 0.1 J/m² doesn't settle which would break first.", "notes_on_the_results": {"warnings": ["The first layer's atoms have moved sideways against one another by 0.7 Å in rms, so that layer has turned or rearranged under the rest of the film, and the results are for that structure. In PET-MAD this placing takes 0.96 J/m² to part, against a median of 0.96 for all 16."]}, "run_times": ["search of a film's placings with PET-MAD (136 atoms): 110 s on 16 vCPUs (AMD EPYC).", "r²SCAN+rVV10 relaxation of a slab, 5 runs (52 to 136 atoms): 72 to 823 s each on 16 vCPUs (AMD EPYC, Intel Xeon)."]}